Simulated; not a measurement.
{"formula": "AgAuP3", "space_group": "C2/m", "property": "surface energy and band edges", "of": {"face": "(0 1 0)", "termination": "half a plane of Ag, with 2 P at 1.93 Å beneath it as cut"}, "method": {"name": "r²SCAN on a slab, with HSE06 for the band edges that are marked so", "program": "dft", "known_error": "In our tests on ten faces, ionisation energies were on average 0.4 eV off in HSE06 and 0.8 in r²SCAN, and up to 1.1 and 1.7 too low (MgO), and seven faces' affinities 0.3 and 0.4 eV off on average, and up to 0.9 and 1.2; the surface energy is untested."}, "notes": ["The cut leaves half of one plane on each side, and a face that ends in a whole plane can have very different values.", "The cut breaks 7.6 Ag–P (2.41 Å) bonds per nm², besides 7.6 Ag–Ag (2.91 Å) contacts, for the two new faces together.", "The slab is bare and stoichiometric. A learned potential (PET-OMat) chose its cut and starting positions, from which r²SCAN relaxed it, with its middle held. A reconstruction may have been missed.", "The values leave out spin–orbit coupling."], "caution": "Some of these results are doubtful; see the notes after them.", "values": {"surface_energy_J_per_m2": 0.69, "ionisation_energy_eV": 3.51, "electron_affinity_eV": 3.29, "ionisation_energy_hse06_eV": 3.7, "electron_affinity_hse06_eV": 3.11, "gap_at_face_eV": 0.22, "tensile_surface_stress_averaged_over_directions_N_per_m": -0.1, "outer_atoms_move_out_from_slab_middle_A": {"Ag": -0.61}}, "structure": {"cell": {"a": 5.829, "b": 14.81, "c": 4.727, "beta": 106.85}, "sites": [["Ag", "4e", 0.25, 0.25, 0], ["Au", "4h", 0, 0.1096, 0.5], ["P", "4i", 0.3171, 0, 0.0335], ["P", "8j", 0.1671, 0.3802, 0.681]], "relaxed_in": "r²SCAN", "starting_structure": "a calculated one, made by putting other elements into a structure from the Materials Project or the Crystallography Open Database and relaxing it with the learned potential PET-OMat", "slab": {"atoms": 30, "thickness_A": 22.2, "surface_cell": {"a": 4.73, "b": 5.83, "gamma": 106.8}}}, "ground_state": {"method": "r²SCAN", "program": "dft", "energy_above_hull_meV_per_atom": 7, "magnetic_order": "none"}, "notes_on_the_results": {"notes": ["Relaxing forms new Ag–P bonds of 2.40 Å in place of severed ones.", "It moves Ag atoms by up to 1.6 Å, so the values are of a face that has rearranged, and may no longer end as it was cut.", "The remaining notes are on the crystal's structure and ground state.", "The crystal lies 7 meV per atom above another structure of this formula, one from our own calculations in space group C2/m too but with its atoms arranged differently.", "In r²SCAN, a gap as narrow as this crystal's is often half the real one, or less."]}, "run_times": {"this_property": ["The learned potential PET-OMat, first guess at the structure, which DFT may not use (10 atoms): 12 s on 4 vCPUs (AMD EPYC).", "The learned potential PET-OMat, screening and relaxations of candidate slabs, 3 runs (at most 128 atoms): from 1.8 min (1 face) to 6.8 min (13 faces) on 16 vCPUs (AMD EPYC), summing to 11 min.", "r²SCAN single point, 17 runs: from 12 s (20 atoms, 96 k-points) to 2.9 min (60 atoms, 49 k-points, cell with vacuum) on 16 vCPUs (AMD EPYC), summing to 19 min.", "r²SCAN single point, 5 runs: from 13 s (10 atoms, 150 k-points) to 47 s (20 atoms, 30 k-points, cell with vacuum) on 4 vCPUs (AMD EPYC), summing to 1.9 min.", "r²SCAN relaxation in a fixed cell, 10 runs (cell with vacuum): from 26 s (30 atoms, 16 k-points, 6 steps) to 2.8 min (120 atoms, 6 k-points, 7 steps) on 16 vCPUs (AMD EPYC), summing to 13 min.", "r²SCAN single point with band energies, 3 runs (cell with vacuum): from 58 s (30 atoms, 30 k-points, bands at 38 k-points) to 4.4 min (120 atoms, 8 k-points, bands at 17 k-points) on 16 vCPUs (AMD EPYC), summing to 8.6 min.", "r²SCAN single point with band energies, 2 runs (10 atoms, 90 k-points, bands at 1 k-point): 9 s each on 4 vCPUs (AMD EPYC).", "HSE06 single point with band energies (10 atoms, 90 k-points, bands at 5 k-points): 32 s on 16 vCPUs (AMD EPYC).", "HSE06 single point, 4 runs (cell with vacuum): from 38 s (20 atoms, 12 k-points) to 5.3 min (80 atoms, 4 k-points) on 16 vCPUs (AMD EPYC), summing to 11 min.", "Together these used 17 vCPU-hours.", "These runs were for 5 cuts of its faces together."]}}